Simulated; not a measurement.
{"material": "amorphous SiO₂/largely crystalline HfO₂ with an oxide layer of 50% Ba and 50% Te", "family": "dipole layers between amorphous silica and largely crystalline hafnia", "design": {"dopant": "Te", "codopant": "Ba", "share": 50}, "added_cations_1e14_per_cm2": {"Ba": 3.63, "Te": 3.63}, "method": "Learned potentials made this structure. NEP89 quenched the two films, and PET-MAD relaxed them, and then, with every mass set to 25 u, melted the middle of the stack at 5000 K, held it at 3200 K for 4.5 ps, cooled it to 1400 K in 9 ps and then to 100 K, and relaxed it. r²SCAN at 500 eV (PAW, Γ point, dipole correction) then relaxed it for up to 12 steps, towards 0.12 eV/Å. Atoms tagged 0 stayed where the potentials put them, and those tagged 2 moved as one body. The undoped stacks' and crystalline oxides' values were calculated beforehand in the DFT code, with the same PAW files. A threshold shift is the vacuum step of a blank, which is the same stack with a layer of HfO₂, less this stack's.", "check_against_measurements": "This method missed its check: for six elements, differences between mean shifts were 0.32 V off, where 0.25 was allowed and predicting no change gives 0.44. That supports a large change's direction, and not its size. The other quantities are unchecked. No measured shift was compared for Ba. No measured shift was compared for Te.", "limits": "There is no silicon channel, gate metal or fixed charge, and the layer was put at the interface by hand. The potentials have no explicit long-range electrostatics. PET-MAD's energies favour large dipoles more than r²SCAN's do, so it probably exaggerates differences between layers. The slab's free faces can set its gap. The melt's height is fixed by an assumed volume for each oxide, which the added thickness mostly repeats.", "note": "This is one small glass. Its step scatters from glass to glass by 0.6 to 1.2 V, depending on the layer, so only the mean of many is a prediction. A state's shares are as the DFT code divides it among the atoms, and another division would give other shares.", "zero_of_the_shifts": "The blank only adds HfO₂ to HfO₂, which should shift nothing, yet its vacuum step lies 0.26 ± 0.05 V from that of the stack with no layer, for an unknown cause. So the zero of these shifts is unsure by about that much, and those from the blank were mostly more negative than the measured ones.", "threshold_shift_of_all_cells_V": {"mean": -1.042, "standard_error": 0.08, "cells": 127, "mean_from_the_stack_with_no_layer": -0.766}, "r2SCAN": {"vacuum_step_hafnia_less_silica_eV": -1.837, "slab_gap_eV": 3.1, "highest_filled_state_shares": {"O": 0.93, "Si": 0.04, "Hf": 0.0, "Te": 0.0, "Ba": 0.03}, "lowest_empty_state_shares": {"O": 0.44, "Si": 0.0, "Hf": 0.14, "Te": 0.4, "Ba": 0.02}, "threshold_shift_V": 0.414, "largest_force_left_eV_per_angstrom": 1.092, "dopants": {"Ba": {"effective_coordination_number": 5.44, "oxygen_bond_angstrom": 2.693, "share_of_its_oxygens_on_Si": 0.29, "share_of_its_oxygens_on_Hf": 0.75}, "Te": {"effective_coordination_number": 3.28, "oxygen_bond_angstrom": 1.906, "share_of_its_oxygens_on_Si": 0.21, "share_of_its_oxygens_on_Hf": 0.64}}, "Si_O_Si_bridges": 43, "oxygens_on_one_Si": 10, "O_O_bonds": 0}, "structure_from_the_learned_potentials": {"cell_angstrom": [10.5, 10.5, 30.0], "elements": "O O Si O O O O O O Si Si O Si Si Si O O O Si O O O Si O O O Si Si O O Si O O O Si O Si O O Si O O O O O Si O Si O Si Si O O Si Si Si O O O O O Si O O O O Si Si O O O O Hf Hf O Hf O O Hf O Hf O O Hf Hf O Hf O Hf O O O O O O Hf O O O O O Hf O Hf O O Hf Hf O O Hf O O O O O O O O O Hf O O O O Hf O O Hf Hf Hf O O Hf O Hf Hf O O O O O Hf O Te Ba O O O Te O O O O O Ba Ba O O O O Te Ba Te", "tags": "10000100011111010100010000011110100100011101110110011100100100010010101011121212111122212122221111112211112121212221212212112212111122222222112211111111111111111111", "positions_angstrom": [[5.379, 4.513, 10.177], [2.27, 1.735, 8.39], [4.449, 5.534, 6.193], [8.019, 7.15, 5.2], [8.524, 3.012, 6.424], [8.81, 5.297, 10.509], [5.318, 6.712, 5.452], [0.569, 9.319, 8.64], [6.514, 10.289, 7.69], [3.125, 0.809, 9.428], [1.897, 7.948, 11.907], [5.16, 6.944, 11.422], [9.7, 9.308, 12.4], [2.842, 1.545, 12.196], [6.81, 8.898, 8.508], [9.136, 0.226, 11.899], [5.598, 1.404, 5.827], [8.316, 9.05, 9.137], [6.651, 0.181, 6.092], [6.735, 7.722, 7.398], [9.37, 0.597, 7.844], [7.081, 8.411, 15.479], [8.494, 4.187, 7.537], [1.124, 5.967, 8.316], [9.398, 8.479, 6.891], [2.342, 7.92, 7.169], [1.857, 1.486, 6.802], [9.731, 3.94, 10.151], [4.707, 1.03, 9.695], [1.068, 6.972, 10.848], [8.28, 1.619, 11.815], [7.057, 4.287, 8.238], [2.589, 2.506, 15.142], [2.818, 5.676, 6.098], [5.484, 4.293, 8.582], [2.797, 0.474, 13.455], [4.62, 2.615, 6.325], [8.17, 0.663, 5.655], [8.886, 5.684, 7.121], [4.792, 8.473, 10.906], [2.396, 7.214, 13.227], [4.114, 4.894, 12.556], [1.88, 10.378, 6.57], [3.183, 8.525, 11.053], [0.75, 4.42, 10.4], [1.529, 5.759, 9.888], [4.791, 5.529, 7.788], [4.396, 5.438, 11.114], [5.62, 8.564, 9.521], [1.972, 9.331, 7.804], [1.638, 6.504, 6.849], [9.226, 2.719, 11.068], [1.942, 2.796, 12.368], [3.364, 1.107, 14.825], [9.27, 1.555, 6.52], [6.573, 7.714, 5.778], [0.762, 9.119, 12.142], [0.367, 1.914, 6.243], [4.869, 4.063, 5.593], [2.91, 0.284, 16.176], [4.868, 2.918, 7.927], [9.285, 6.987, 6.239], [3.149, 9.836, 8.796], [6.948, 1.311, 10.937], [9.59, 3.572, 8.565], [6.321, 9.27, 5.306], [5.412, 0.859, 11.148], [9.541, 9.507, 8.147], [2.386, 0.775, 10.841], [3.066, 2.214, 6.005], [3.116, 5.618, 10.114], [0.346, 6.641, 5.847], [3.703, 2.142, 19.584], [8.277, 1.573, 20.586], [10.12, 0.61, 21.135], [3.152, 0.76, 23.263], [1.942, 1.161, 18.984], [8.401, 9.851, 22.784], [5.065, 4.03, 17.05], [6.65, 7.446, 24.797], [6.597, 2.495, 14.835], [5.516, 8.06, 19.871], [10.196, 5.902, 21.159], [4.846, 9.775, 20.685], [10.151, 6.007, 23.274], [3.147, 4.633, 24.748], [8.405, 3.343, 24.37], [1.2, 3.921, 17.03], [4.903, 8.594, 24.368], [7.173, 3.175, 20.507], [1.403, 7.123, 22.982], [4.9, 1.878, 22.977], [4.902, 7.126, 22.979], [3.149, 9.884, 24.731], [8.262, 0.836, 18.784], [4.982, 6.119, 20.256], [5.004, 1.183, 14.83], [0.452, 8.747, 19.823], [8.302, 3.563, 15.773], [8.396, 6.188, 18.913], [10.15, 7.446, 24.797], [3.152, 6.006, 23.274], [2.703, 3.365, 20.691], [1.808, 7.288, 20.044], [3.254, 0.729, 21.18], [9.83, 3.215, 20.63], [6.651, 6.01, 23.271], [0.996, 4.234, 20.775], [10.155, 2.193, 24.791], [6.772, 5.939, 21.138], [8.402, 8.597, 24.369], [6.54, 5.5, 17.063], [8.406, 4.602, 22.791], [1.406, 1.877, 22.972], [1.397, 9.849, 22.784], [8.657, 3.797, 18.337], [6.654, 9.889, 24.74], [4.902, 4.587, 19.066], [4.907, 9.85, 22.785], [10.156, 4.635, 24.748], [1.409, 10.39, 20.511], [3.152, 2.19, 24.797], [6.72, 0.348, 21.168], [6.346, 2.388, 16.952], [4.897, 4.599, 22.791], [4.901, 3.342, 24.372], [5.509, 4.071, 15.014], [6.652, 4.636, 24.742], [8.564, 2.035, 17.193], [1.774, 1.942, 16.929], [8.362, 4.745, 20.421], [3.133, 6.125, 21.129], [8.4, 7.126, 22.98], [10.153, 0.758, 23.264], [6.651, 2.196, 24.793], [1.402, 8.593, 24.368], [6.651, 0.76, 23.265], [3.154, 7.443, 24.8], [10.151, 9.887, 24.739], [8.403, 1.877, 22.977], [4.916, 0.547, 19.206], [10.372, 1.412, 16.782], [1.404, 3.342, 24.37], [1.402, 4.598, 22.789], [8.389, 5.266, 17.103], [8.402, 8.414, 20.427], [1.168, 5.441, 19.125], [3.631, 2.683, 17.69], [9.68, 5.721, 13.274], [1.829, 5.731, 17.239], [4.506, 1.799, 12.104], [3.506, 5.317, 16.404], [7.819, 0.575, 15.76], [8.808, 8.062, 11.777], [7.754, 2.176, 13.227], [5.339, 10.166, 16.933], [1.594, 4.632, 13.698], [9.476, 9.249, 14.037], [2.952, 8.882, 20.487], [2.874, 7.066, 18.384], [5.368, 9.786, 11.705], [8.363, 6.215, 12.141], [4.789, 6.554, 14.224], [8.648, 9.344, 15.717]]}, "structure_after_r2SCAN": {"cell_angstrom": [10.5, 10.5, 30.0], "elements": "O O Si O O O O O O Si Si O Si Si Si O O O Si O O O Si O O O Si Si O O Si O O O Si O Si O O Si O O O O O Si O Si O Si Si O O Si Si Si O O O O O Si O O O O Si Si O O O O Hf Hf O Hf O O Hf O Hf O O Hf Hf O Hf O Hf O O O O O O Hf O O O O O Hf O Hf O O Hf Hf O O Hf O O O O O O O O O Hf O O O O Hf O O Hf Hf Hf O O Hf O Hf Hf O O O O O Hf O Te Ba O O O Te O O O O O Ba Ba O O O O Te Ba Te", "tags": "10000100011111010100010000011110100100011101110110011100100100010010101011121212111122212122221111112211112121212221212212112212111122222222112211111111111111111111", "positions_angstrom": [[5.374, 4.531, 10.176], [2.27, 1.735, 8.39], [4.449, 5.534, 6.193], [8.019, 7.15, 5.2], [8.524, 3.012, 6.424], [8.905, 5.344, 10.472], [5.318, 6.712, 5.452], [0.569, 9.319, 8.64], [6.514, 10.289, 7.69], [3.127, 0.808, 9.46], [1.875, 7.915, 11.959], [5.156, 6.95, 11.452], [9.663, 9.315, 12.455], [2.881, 1.458, 12.333], [6.81, 8.898, 8.508], [9.21, 0.259, 11.896], [5.598, 1.404, 5.827], [8.314, 9.049, 9.136], [6.651, 0.181, 6.092], [6.735, 7.722, 7.398], [9.37, 0.597, 7.844], [8.172, 8.777, 16.575], [8.494, 4.187, 7.537], [1.124, 5.967, 8.316], [9.398, 8.479, 6.891], [2.342, 7.92, 7.169], [1.857, 1.486, 6.802], [9.78, 3.945, 10.139], [4.717, 1.043, 9.728], [1.05, 6.985, 10.854], [8.346, 1.653, 11.854], [7.057, 4.287, 8.238], [3.048, 2.634, 15.23], [2.818, 5.676, 6.098], [5.484, 4.293, 8.582], [3.101, 0.465, 13.659], [4.62, 2.615, 6.325], [8.17, 0.663, 5.655], [8.886, 5.684, 7.121], [4.771, 8.481, 10.914], [2.386, 7.148, 13.256], [4.086, 4.862, 12.535], [1.88, 10.378, 6.57], [3.162, 8.51, 11.111], [0.811, 4.403, 10.402], [1.537, 5.776, 9.888], [4.791, 5.529, 7.788], [4.393, 5.452, 11.108], [5.624, 8.561, 9.537], [1.972, 9.331, 7.804], [1.638, 6.504, 6.849], [9.252, 2.738, 11.05], [1.792, 2.535, 12.614], [3.788, 1.197, 14.946], [9.27, 1.555, 6.52], [6.573, 7.714, 5.778], [0.748, 9.071, 12.335], [0.367, 1.914, 6.243], [4.869, 4.063, 5.593], [3.365, 0.463, 16.359], [4.868, 2.918, 7.927], [9.285, 6.987, 6.239], [3.149, 9.836, 8.796], [6.958, 1.33, 11.071], [9.59, 3.572, 8.565], [6.321, 9.27, 5.306], [5.414, 0.889, 11.189], [9.541, 9.507, 8.147], [2.453, 0.739, 10.92], [3.066, 2.214, 6.005], [3.127, 5.676, 10.108], [0.346, 6.641, 5.847], [4.043, 2.183, 19.729], [8.747, 1.795, 20.789], [10.581, 0.843, 21.364], [3.624, 0.99, 23.487], [2.33, 1.289, 19.154], [8.874, 10.082, 23.008], [5.514, 4.286, 17.241], [7.123, 7.677, 25.022], [6.996, 2.682, 14.995], [5.94, 8.222, 20.17], [10.772, 6.157, 21.34], [5.245, 9.94, 20.916], [10.624, 6.238, 23.498], [3.62, 4.864, 24.972], [8.878, 3.573, 24.595], [1.613, 4.132, 17.049], [5.376, 8.825, 24.592], [7.684, 3.424, 20.709], [1.876, 7.354, 23.206], [5.373, 2.108, 23.202], [5.375, 7.356, 23.204], [3.622, 10.114, 24.955], [8.736, 1.128, 18.968], [5.464, 6.288, 20.578], [5.433, 1.287, 14.922], [0.836, 8.919, 20.09], [8.706, 3.768, 15.91], [8.844, 6.419, 19.086], [10.623, 7.676, 25.021], [3.624, 6.237, 23.498], [3.232, 3.522, 20.872], [2.179, 7.437, 20.264], [3.682, 0.888, 21.403], [10.336, 3.457, 20.827], [7.123, 6.24, 23.495], [1.537, 4.425, 21.007], [10.628, 2.423, 25.015], [7.297, 6.161, 21.374], [8.874, 8.828, 24.593], [7.006, 5.75, 17.142], [8.879, 4.832, 23.015], [1.878, 2.108, 23.196], [1.87, 10.08, 23.008], [9.085, 4.06, 18.486], [7.126, 10.12, 24.964], [5.454, 4.976, 19.206], [5.38, 10.081, 23.009], [10.629, 4.866, 24.973], [1.822, 10.525, 20.735], [3.624, 2.42, 25.022], [7.168, 0.592, 21.374], [6.747, 2.58, 17.12], [5.37, 4.83, 23.016], [5.374, 3.573, 24.597], [5.863, 4.232, 15.18], [7.125, 4.867, 24.966], [9.025, 2.307, 17.348], [2.248, 2.168, 17.051], [8.867, 4.971, 20.587], [3.543, 6.281, 21.344], [8.873, 7.357, 23.204], [10.626, 0.989, 23.488], [7.124, 2.426, 25.018], [1.874, 8.824, 24.593], [7.124, 0.991, 23.49], [3.627, 7.674, 25.024], [10.624, 10.118, 24.963], [8.876, 2.108, 23.202], [5.32, 0.645, 19.378], [10.832, 1.647, 16.936], [1.877, 3.572, 24.594], [1.874, 4.828, 23.013], [8.838, 5.559, 17.271], [8.782, 8.641, 20.564], [1.658, 5.518, 19.278], [4.03, 2.971, 17.913], [9.754, 5.833, 13.281], [2.212, 5.934, 17.399], [4.502, 1.839, 12.133], [3.926, 5.548, 16.659], [8.363, 0.86, 15.882], [8.842, 8.07, 11.738], [7.963, 2.283, 13.283], [5.945, 10.335, 17.108], [1.554, 4.526, 13.769], [9.113, 9.254, 14.026], [3.347, 9.024, 20.756], [3.112, 7.35, 18.53], [5.345, 9.8, 11.712], [8.455, 6.223, 12.103], [4.708, 6.521, 14.216], [9.444, 9.787, 15.783]]}, "run_times": ["melt and quench of 2 cells with the learned potential PET-MAD, 64 runs (164 atoms): 2,436 to 5,922 s each on 4 vCPUs (AMD EPYC, Intel Xeon).", "r²SCAN relaxation, 127 runs (164 atoms): 134 to 1,048 s each on 16 vCPUs (AMD EPYC, Intel Xeon).", "HSE06 single point, 4 runs (164 atoms): 400 to 877 s each on 16 vCPUs (AMD EPYC, Intel Xeon)."]}